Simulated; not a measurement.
{"formula": "MnNi6Al", "space_group": "P4/mmm", "property": "plasma frequency and Fermi velocity", "method": {"name": "r²SCAN", "program": "The DFT code and BoltzTraP2 26.3.1", "known_error": "In our tests on 28 metals, its plasma frequencies missed the measured ones by 13% in the median and were mostly too high, most of all in the magnets Fe and FeSn, at 1.7 and 2.6 times the measured."}, "notes": ["BoltzTraP2 interpolated the bands from 525 irreducible k-points. The sums over the Fermi surface are at 300 K, without spin–orbit coupling. The plasma frequency is Drude's, unscreened. All electrons are taken to have one mean free path λ, which isn't calculated. Correlations that make electrons heavier are left out.", "These are the figures of the magnetic order that is given, and can change much with that order.", "The remaining notes are on the crystal's structure and ground state.", "r²SCAN can give a metal moments that are too large, or that the real one lacks, and can choose the wrong order."], "values": {"plasma_frequency_eV": 5.18, "rms_fermi_velocity_1e5_m_per_s": 4.83, "resistivity_times_mean_free_path_1e-16_ohm_m2": 10.1, "lowest_plasma_frequency_eV": 5.12, "highest_plasma_frequency_eV": 5.21, "resistivity_times_mean_free_path_along_best_axis_1e-16_ohm_m2": 10.0, "resistivity_times_mean_free_path_along_worst_axis_1e-16_ohm_m2": 10.2, "spin_polarisation_of_current_percent": 50}, "structure": {"cell": {"a": 3.544, "c": 7.05}, "sites": [["Mn", "1a", 0, 0, 0], ["Ni", "1c", 0.5, 0.5, 0], ["Ni", "1d", 0.5, 0.5, 0.5], ["Ni", "4i", 0, 0.5, 0.2519], ["Al", "1b", 0, 0, 0.5]], "relaxed_in": "r²SCAN", "starting_structure": "a calculated one from the Materials Project"}, "ground_state": {"method": "r²SCAN", "program": "dft", "energy_above_hull_meV_per_atom": 8, "magnetic_order": "ferromagnetic"}, "notes_on_the_results": {"notes": ["The plasma frequency is 5.21 eV in the ab plane and 5.12 along c, with a root mean square of 5.18.", "The resistivity times λ is 10.0 × 10⁻¹⁶ Ω m² in the ab plane and 10.2 along c, with a harmonic mean of 10.1.", "The mean plasma frequency is 4.48 eV for the majority spin and 2.60 eV for the minority spin, which add in squares. In these sums the two spins have 0.19 and 0.30 states per eV and atom, with root-mean-square velocities of 6.69 and 3.10 × 10⁵ m/s. With one relaxation time, the current's spin polarisation is 50%, in favour of the majority spin."]}, "run_times": {"this_property": ["r²SCAN single point with band energies, 6 runs (8 atoms, 968 k-points, spin-polarised): from 14 s (bands at 90 k-points) to 38 s (bands at 320 k-points) on 16 vCPUs (Intel Xeon), summing to 2.2 min.", "BoltzTraP2, band interpolation and Boltzmann transport, 3 runs (8 atoms): from 24 s (15 bands, 525 irreducible k-points) to 27 s (15 bands, 224 irreducible k-points) on 4 vCPUs (AMD EPYC), summing to 77 s.", "Together these used 40 vCPU-minutes."]}}